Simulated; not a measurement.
{"formula": "SrCa2Se3", "space_group": "P-3m1", "property": "point defect", "of": {"defect": "Sr on Ca's site"}, "method": {"name": "r²SCAN+rVV10 supercell at one k-point, searched from several starting structures in PBEsol, corrected for its size, and set against HSE06's band edges", "program": "VASP 6.6.1, with our DFT code for the band edges and the permittivity, and pydefect 0.10.1 for the correction"}, "notes": ["Charges from +2 to −2 were calculated, in a supercell of 54 atoms whose images lie 12.8 Å apart. There, at one mean-value k-point, away from Γ, VASP relaxed 16 defect structures with PBEsol, and then, with r²SCAN+rVV10, the best at each charge that the defect held. A relaxation stops, often at its first step in the second functional, once it is predicted to gain under 4 meV more in the first or 8 meV in the second, and that gain is counted. One that runs out of steps may have up to 50 meV left. The size correction (after Kumagai and Oba) uses a static permittivity of 10.6 to 10.7 by axis.", "An electron that might trap itself beside it wasn't sought. Only the nearest neighbours are listed, so longer bonds may be left out. HSE06 often makes so wide a gap too narrow, by a few tenths of an eV or, in the widest, by over 2 eV, so levels may lie further from one edge or both than is given, and one just inside the true gap may be missed. The edges' error also passes into the formation energies of charged states, and of those with a shallow or localised carrier.", "The remaining notes are on the crystal's structure and ground state.", "The gap in r²SCAN+rVV10 is typically 20 to 30% too narrow, by our tests."], "caution": "Some of these results are doubtful; see the notes after them.", "values": {"host_band_gap_eV": 2.97, "stable_charges": [0], "transition_levels": [], "formation_energy_with_fermi_level_at_valence_band_top_eV": {"0": 0.08}, "formation_energy_with_fermi_level_in_mid_gap_eV": 0.08, "growth_for_these_energies": {"favours_the_defect": "most", "chemical_potentials_from_elements_at_0_K_eV": {"Sr": -0.1, "Ca": 0.0}, "in_equilibrium_with": ["the phases into which the crystal would decompose, in its place", "solid CaSe from the Materials Project", "solid SrSe from the Materials Project"]}}, "structure": {"cell": {"a": 4.255, "c": 10.437}, "sites": [["Sr", "1a", 0, 0, 0], ["Ca", "2d", "1/3", "2/3", 0.3388], ["Se", "1b", 0, 0, 0.5], ["Se", "2d", "1/3", "2/3", 0.8217]], "relaxed_in": "r²SCAN+rVV10", "starting_structure": "a calculated one from the Open Quantum Materials Database"}, "ground_state": {"method": "r²SCAN+rVV10", "program": "our DFT code", "energy_above_hull_meV_per_atom": 9, "magnetic_order": "none"}, "notes_on_the_results": {"notes": ["Aligned by the mean electrostatic potential, HSE06's valence-band top lies 0.30 eV below r²SCAN+rVV10's, and its conduction-band bottom 0.20 eV above r²SCAN+rVV10's, whose gap is 2.46 eV with the supercell's settings. Unless it is said below, a deep level stays put while those edges move, so its depth changes by that edge's shift.", "The defect is neutral at every Fermi level, with no level in the gap.", "At a charge of 0, it has 6 Se at 3.05 Å, where Ca had 6 Se at 2.98 Å.", "These energies put the crystal 9 meV per atom above its competing phases of other formulas, which is within the functional's error, so it is taken as level with them, which narrows the chemical potentials' range or fixes them.", "With the Fermi level at the valence-band top, the formation energy is 1.85 eV at a charge of +2. By these runs that charge is never stable, and in a larger cell the defect may not keep it."], "on_the_method": {"known_error": "This sort of defect wasn't checked systematically, but donors' levels deeper than 0.1 eV were 0.4 eV from measured ones on average, and anion vacancies' 0.6 eV; formation energies were 0.5 eV off for Schottky and Frenkel pairs, nearly all in halides, and a like calculation of neutral oxygen vacancies was 0.8 eV off."}}, "run_times": {"this_property": ["Our DFT code, r²SCAN single point, 2 runs (6 atoms): 6 s (81 k-points) and 8 s (243 k-points) on 4 vCPUs (AMD EPYC).", "Our DFT code, r²SCAN single point with band energies, 2 runs (6 atoms, 81 k-points): 7 s (bands at 11 k-points) and 13 s (bands at 58 k-points) on 4 vCPUs (AMD EPYC).", "Our DFT code, HSE06 single point with band energies (6 atoms, 81 k-points, bands at 1 k-point): 24 s on 16 vCPUs (AMD EPYC).", "Our DFT code, r²SCAN single point with band energies (6 atoms, 144 k-points, bands at 4 k-points): 8 s on 4 vCPUs (Intel Xeon).", "Our DFT code, r²SCAN DFPT Γ-point phonons, permittivity and Born charges with their ground state (6 atoms, 81 k-points, further k-points of its own for the field's response): 14 s on 16 vCPUs (AMD EPYC).", "pydefect, finite-size charge corrections, 17 runs: 1 to 2 s each on 4 vCPUs, summing to 33 s.", "Its runs, timed or not, include those on the perfect crystal, and any on an element, but not those behind its hull of competing phases."]}}